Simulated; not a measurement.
{"formula": "Li2SrGeS4", "space_group": "I-42m", "property": "doping limits", "method": {"name": "r²SCAN supercells of the charged native defects, at one k-point, corrected for their size, and set against HSE06's band edges", "program": "VASP 6.6.1, with our DFT code for the band edges and the permittivity, and pydefect 0.10.1 for the correction", "known_error": "Where two crystals' limits differed by 0.75 eV or more, the one with the lower value had reached the higher measured carrier density in 26 of 26 p-type pairs, mostly against three oxides, and 36 of 47 n-type ones, and in wide gaps the limits can be too hopeful by 0.7 eV or more."}, "notes": ["The limits are from vacancies of Li, Sr, Ge and S; the vacancy of a whole GeS₄ ion; interstitial Li, Sr, Ge and S; the antisites S on Li, S on Sr, S on Ge, Li on S, Sr on S, Sr on Li, Ge on Li, Ge on Sr, Li on Sr, Li on Ge and Ge on S. Net charges are in brackets, with any spin. With its electrons paired, each is taken at its usual charges, or, if it has none, at growing charges of both signs, up to one that is too great for it, and beyond 4 only as far as its ions' full charges lead. Unpaired electrons are tried where one of those states has a level for them. A listed state needn't be the defect's stable one anywhere in the gap, and at a high charge may include carriers that the host traps beside it. No molecular ion was calculated as an interstitial. The supercell has 48 atoms, and its images lie 10.2 Å apart. There, at one mean-value k-point, away from Γ, VASP relaxed 84 defect structures with PBEsol, and then, with r²SCAN, each defect's best at each charge that it held. A relaxation stops, often at its first step in the second functional, once it is predicted to gain under 4 meV more in the first or 8 meV in the second, and that gain is counted. One that runs out of steps may have up to 50 meV left. The size correction (after Kumagai and Oba) uses a static permittivity of 8.7 to 9.9 by axis.", "A limit is the Fermi level at which the first of these native defects costs nothing, and says nothing of whether a dopant dissolves or is shallow.", "The remaining notes are on the crystal's structure and ground state.", "The gap in r²SCAN is typically 20 to 30% too narrow, by our tests."], "caution": "Some of these results are doubtful; see the notes after them.", "structure": {"cell": {"a": 6.56, "c": 7.822}, "sites": [["Li", "4d", 0, 0.5, 0.25], ["Sr", "2a", 0, 0, 0], ["Ge", "2b", 0, 0, 0.5], ["S", "8i", 0.1959, 0.1959, 0.3379]], "relaxed_in": "r²SCAN", "starting_structure": "a measured one from the Crystallography Open Database"}, "values": {"host_band_gap_eV": 3.25, "p_type_limit_above_valence_band_eV": null, "n_type_limit_below_conduction_band_eV": 0.68, "growth_for_these_limits": "the best for each doping"}, "ground_state": {"method": "r²SCAN", "program": "our DFT code", "energy_above_hull_meV_per_atom": 0, "magnetic_order": "none"}, "notes_on_the_results": {"notes": ["Aligned by the mean electrostatic potential, HSE06's valence-band top lies 0.44 eV below r²SCAN's, and its conduction-band bottom 0.23 eV above r²SCAN's, whose gap is 2.58 eV with the supercell's settings. The chemical potentials are bounded by the crystal's competing phases, calculated in our DFT code with r²SCAN at 0 K. Any lower form of its own formula is ignored.", "p-type limit: not settled, since the whole cell rearranged around one form of interstitial Ge (3+, spin 1/2), which might pin first. The structures that did settle put it at 0.09 eV or more, counted from the valence-band top into the gap. With the Fermi level at that value, interstitial Li (+) and Ge on Li (3+) cost nothing. This is with chemical potentials, counted from the elements at 0 K, of −2.49 eV for Li, −4.93 eV for Sr, −1.59 eV for Ge and 0.00 eV for S, in equilibrium with elemental S and solid SrS from the Materials Project.", "In that growth, with the Fermi level at the valence-band top, the formation energies, in the order in which the donors would pin it, are −0.09 eV for interstitial Li (+), −0.27 eV for Ge on Li (3+), −0.02 eV for Sr on Li (+), 0.19 eV for S on Ge (2+), 0.22 eV for Ge on Li (2+, spin 1/2), 0.26 eV for interstitial Sr (2+), 0.40 eV for the S vacancy (2+), 0.40 eV for S on Li (2+, spin 1/2), 0.96 eV for interstitial Ge (4+), 0.77 eV for S on Li (3+), 0.31 eV for S on Li (+), 0.79 eV for interstitial Ge (2+), 1.25 eV for interstitial Ge (3+, spin 1/2), 1.77 eV for the GeS₄ vacancy (4+), 1.65 eV for Li on S (3+), 2.37 eV for Sr on S (4+), 0.61 eV for Ge on Li (+), 2.86 eV for Sr on S (3+, spin 1/2), 2.08 eV for Li on S (2+, spin 1/2), 1.18 eV for S on Ge (+, spin 1/2), 2.40 eV for S on Sr (2+), 3.41 eV for Ge on Sr (2+), 3.66 eV for Sr on S (2+), 2.04 eV for S on Sr (+, spin 1/2), 2.09 eV for the S vacancy (+, spin 1/2), 2.64 eV for Li on S (+), 2.67 eV for Ge on Sr (+, spin 1/2) and 3.12 eV for interstitial Ge (+, spin 1/2). Where a defect costs more at a greater charge, by these energies it never takes that charge with the Fermi level in the gap. For a lower form of Sr on S (4+) there is only a rough estimate from PBEsol, by which it would pin the Fermi level later. Interstitial Li (+) has 4 S at 2.52 to 2.59 Å and 2 Li at 2.68 Å, and one Li atom has moved 0.8 Å away from it.", "n-type limit: 0.68 eV, counted from the conduction-band bottom into the gap. With the Fermi level there, the Li vacancy (−) costs nothing. This is in the growth that favours n-type doping most, with chemical potentials, counted from the elements at 0 K, of −1.76 eV for Li, −3.91 eV for Sr, 0.00 eV for Ge and −1.01 eV for S, in equilibrium with elemental Ge, solid Li₂S from the Materials Project and solid SrS from the Materials Project.", "In that growth, with the Fermi level at the conduction-band bottom, the formation energies, in the order in which the acceptors would pin it, are −0.68 eV for the Li vacancy (−), −1.03 eV for the Sr vacancy (2−), −0.46 eV for Li on Sr (−), −0.07 eV for Li on Ge (3−), 1.60 eV for S on Sr (4−), 2.06 eV for the Ge vacancy (4−), 1.07 eV for S on Sr (2−), 1.62 eV for S on Li (3−), 1.72 eV for S on Sr (3−, spin 1/2), 1.20 eV for Li on Ge (2−, spin 1/2), 2.31 eV for the Ge vacancy (3−, spin 1/2), 1.64 eV for the S vacancy (2−), 2.00 eV for interstitial S (2−), 2.10 eV for S on Li (2−, spin 1/2), 2.20 eV for Ge on S (2−), 1.54 eV for S on Li (−), 2.17 eV for interstitial S (−, spin 1/2), 2.31 eV for Ge on S (−, spin 1/2), 2.53 eV for S on Sr (−, spin 1/2) and 3.44 eV for Li on S (−). Where a defect costs more at a greater charge, by these energies it never takes that charge with the Fermi level in the gap. For Li on S (3−), Sr on S (2−) and Sr on S (4−) there is only a rough estimate from PBEsol, by which each would pin the Fermi level later. Around the Li vacancy (−), its 4 nearest S (at first 2.47 Å away) move about 0.05 Å outwards.", "HSE06 often falls short in a gap this wide. DD-RSH-CAM, a hybrid whose exact exchange follows the crystal's screening in r²SCAN, puts the band edges 4.1 eV apart, by our DFT code and without spin–orbit coupling. With its edges in place of HSE06's, the same defects would give an n-type limit of 1.11 eV. In our tests on four oxides and nitrides, published n-type limits lay within about 0.2 eV of DD-RSH-CAM's, and three p-type ones between the two hybrids'.", "S on Sr (4+), S on Sr (3+) and the Sr vacancy (−) are left out, since each doesn't hold that charge here, and takes electrons from the valence band or from distant atoms. The S vacancy (−) is left out, since it doesn't hold that charge here, and gives electrons to the conduction band or to distant atoms. Whether a defect holds a charge was tested only in PBEsol or r²SCAN, so a state that is left out might be held with the Fermi level between r²SCAN's band edge and HSE06's. A hole or an electron in a wide orbital that is made of a band's own states is taken to move with that band's edge from r²SCAN to HSE06. The formation energies above include that change, which is 0.87 eV for Ge on Sr (2+) and 0.44 eV for Ge on Sr (+, spin 1/2)."]}, "run_times": {"this_property": ["Our DFT code, r²SCAN single point (8 atoms, 75 k-points): 6 s on 4 vCPUs (Intel Xeon).", "Our DFT code, HSE06 single point with band energies (8 atoms, 75 k-points, bands at 3 k-points): 24 s on 16 vCPUs (AMD EPYC).", "Our DFT code, r²SCAN single point with band energies (8 atoms, 5×5×5 k-mesh, bands at 4 k-points): 5 s on 4 vCPUs (Intel Xeon).", "Our DFT code, r²SCAN DFPT Γ-point phonons, permittivity and Born charges with their ground state (8 atoms, 5×5×5 k-mesh, further k-points of its own for the field's response): 18 s on 16 vCPUs (AMD EPYC).", "pydefect, finite-size charge corrections, 132 runs: 1 to 3 s each on 4 vCPUs, summing to 4.1 min.", "Our DFT code, r²SCAN DFPT permittivity and Born charges with their ground state (8 atoms, 5×5×5 k-mesh, further k-points of its own for the field's response): 10 s on 16 vCPUs (AMD EPYC).", "Our DFT code, RPA@r²SCAN dielectric matrix at one q-point with its ground state (8 atoms, 4 k-points, 702 empty bands, 150 eV screening cutoff): 6 s on 16 vCPUs (AMD EPYC).", "Our DFT code, DD-RSH-CAM single point (8 atoms, 75 k-points): 14 s on 16 vCPUs (AMD EPYC).", "Our DFT code, DD-RSH-CAM's screened stand-in single point with band energies (8 atoms, 75 k-points, bands at 3 k-points): 24 s on 16 vCPUs (AMD EPYC).", "Its runs, timed or not, include those on the perfect crystal, and any on an element, but not those behind its hull of competing phases."]}}